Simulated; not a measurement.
{"material": "amorphous Tb₀.₇La₀.₃O₁.₅ on GaN", "family": "amorphous insulators on GaN and silicon carbide", "design": {"channel": "GaN", "host": "Tb", "guest": "La", "share": 0.3, "nitrogen": 0}, "what": "one periodic stack of amorphous Tb₀.₇La₀.₃O₁.₅ and GaN(0001), with two interfaces", "formula": "Ga120La12Tb28H18N120O69", "method": "Quenched from the melt with the learned potential PET-MAD, and partly relaxed in r²SCAN (our DFT code) with the channel's inner planes held. The barriers use this stack's line-up, HSE06 edges for the channel, and dielectric-dependent PBE0 edges for the vibrating glass. The channel is two mirrored halves, whose backs are capped with hydrogen and face each other across a gap.", "check_against_measurements": {"summary": "Barriers for holes were compared with 18 photoemission values from three groups, mostly of simple oxides on GaN. A change of insulator within one group's values was 0.63 eV off, against 1.03 eV for predicting no change, but among the metal oxides alone it was hardly better than predicting no change. Barriers for electrons failed the same check (1.6 eV off, no better than no change), and oxynitrides, the interface's own dipole and the other properties are unchecked.", "properties": {"barrier for holes": {"bar": "missed, with an error in a change of 0.63 eV, where 0.5 was allowed and predicting no change gives 1.03", "least_change_taken_as_resolved": "0.65 eV"}}, "failed": {"barrier for electrons": "an error in a change of 1.63 eV, against a bar of 0.50 and 1.60 for predicting no change"}}, "known_limit": "Against 12 measured cases on GaN and SiC, ten of this method's conduction edges were within about 0.8 eV, as often high as low. MgO's was about 3 eV too low, and that of an oxide of Al and Ti 1.5 eV too high. So a change in the barrier for electrons between insulators was no better than predicting none. Where our DFT code holds a lanthanide's 4f shell in the core, it uses pslibrary's PAW files with an added f projector. That projector was set by agreement with VASP, so a repeat in VASP isn't wholly independent.", "caveats": ["The learned potential treated Tb as Y. DFT has Tb with its 4f shell in the core, so the edges leave out any 4f levels.", "By our own rule, a cell is partly crystallised if its cations' strongest Bragg peak is over half a perfect crystal's. Glassy ones have 0.15 to 0.4 of it, and some lie between.", "The hybrid's gaps of these glasses can miss those of real films by about 2 eV either way. Silica's is 9.9 eV against a measured 8.9 (Afanas'ev and Stesmans, 2000), and MgO's barriers on GaN are 2.3 eV for holes and 0.1 for electrons, against a measured 1.2 and 2.8 (Supardan and colleagues, 2019)."], "quench_ps": 13.8, "partly_crystallised": false, "strongest_bragg_peak_of_the_cations": 0.424, "barriers_ev": {"electrons": 1.803, "holes": 0.393}, "r2scan_gap_at_one_k_point_ev": 2.11, "largest_force_left_ev_angstrom": 0.139, "structure_from_learned_potential": {"lattice_angstrom": [[9.567, 5.524, 0.0], [-9.567, 5.524, 0.0], [0.0, 0.0, 48.53]], "sites_fractional": [["Ga", 0.0028, 0.4969, 0.5826], ["Ga", 0.1684, 0.8324, 0.5788], ["Ga", 0.9923, 0.985, 0.5776], ["Ga", 0.1632, 0.3286, 0.5795], ["Ga", 0.333, 0.6653, 0.5712], ["Ga", 0.3288, 0.1637, 0.5794], ["Ga", 0.5046, 0.5015, 0.5803], ["Ga", 0.6622, 0.8337, 0.5771], ["Ga", 0.4961, 0.002, 0.5774], ["Ga", 0.6669, 0.3326, 0.5713], ["Ga", 0.8384, 0.6639, 0.5776], ["Ga", 0.8324, 0.1638, 0.5802], ["N", 0.1643, 0.6626, 0.5652], ["N", 0.3307, 0.001, 0.5643], ["N", 0.161, 0.1606, 0.5656], ["N", 0.3348, 0.4972, 0.5658], ["N", 0.4965, 0.8353, 0.5635], ["N", 0.4983, 0.3324, 0.5654], ["N", 0.6686, 0.6669, 0.5654], ["N", 0.8301, 0.9985, 0.5647], ["N", 0.6681, 0.1656, 0.5648], ["N", 0.8381, 0.4958, 0.5649], ["N", 0.0025, 0.8265, 0.5636], ["N", 0.998, 0.3311, 0.5663], ["Ga", 0.1641, 0.6663, 0.5244], ["Ga", 0.3323, 0.0, 0.5247], ["Ga", 0.1655, 0.1654, 0.5253], ["Ga", 0.3334, 0.4976, 0.5244], ["Ga", 0.501, 0.8348, 0.5233], ["Ga", 0.4979, 0.333, 0.5243], ["Ga", 0.6671, 0.6666, 0.5251], ["Ga", 0.8337, 0.0005, 0.5247], ["Ga", 0.6677, 0.1652, 0.524], ["Ga", 0.8362, 0.5012, 0.5242], ["Ga", 0.0008, 0.8331, 0.5242], ["Ga", 0.9994, 0.3333, 0.5258], ["N", 0.0, 0.5, 0.5114], ["N", 0.1667, 0.8333, 0.5114], ["N", 0.0, 0.0, 0.5114], ["N", 0.1667, 0.3333, 0.5114], ["N", 0.3333, 0.6667, 0.5114], ["N", 0.3333, 0.1667, 0.5114], ["N", 0.5, 0.5, 0.5114], ["N", 0.6667, 0.8333, 0.5114], ["N", 0.5, 0.0, 0.5114], ["N", 0.6667, 0.3333, 0.5114], ["N", 0.8333, 0.6667, 0.5114], ["N", 0.8333, 0.1667, 0.5114], ["Ga", 0.0, 0.5, 0.4711], ["Ga", 0.1667, 0.8333, 0.4711], ["Ga", 0.0, 0.0, 0.4711], ["Ga", 0.1667, 0.3333, 0.4711], ["Ga", 0.3333, 0.6667, 0.4711], ["Ga", 0.3333, 0.1667, 0.4711], ["Ga", 0.5, 0.5, 0.4711], ["Ga", 0.6667, 0.8333, 0.4711], ["Ga", 0.5, 0.0, 0.4711], ["Ga", 0.6667, 0.3333, 0.4711], ["Ga", 0.8333, 0.6667, 0.4711], ["Ga", 0.8333, 0.1667, 0.4711], ["N", 0.1667, 0.6667, 0.4579], ["N", 0.3333, 1.0, 0.4579], ["N", 0.1667, 0.1667, 0.4579], ["N", 0.3333, 0.5, 0.4579], ["N", 0.5, 0.8333, 0.4579], ["N", 0.5, 0.3333, 0.4579], ["N", 0.6667, 0.6667, 0.4579], ["N", 0.8333, 1.0, 0.4579], ["N", 0.6667, 0.1667, 0.4579], ["N", 0.8333, 0.5, 0.4579], ["N", 0.0, 0.8333, 0.4579], ["N", 1.0, 0.3333, 0.4579], ["Ga", 0.1667, 0.6667, 0.4176], ["Ga", 0.3333, 1.0, 0.4176], ["Ga", 0.1667, 0.1667, 0.4176], ["Ga", 0.3333, 0.5, 0.4176], ["Ga", 0.5, 0.8333, 0.4176], ["Ga", 0.5, 0.3333, 0.4176], ["Ga", 0.6667, 0.6667, 0.4176], ["Ga", 0.8333, 1.0, 0.4176], ["Ga", 0.6667, 0.1667, 0.4176], ["Ga", 0.8333, 0.5, 0.4176], ["Ga", 0.0, 0.8333, 0.4176], ["Ga", 1.0, 0.3333, 0.4176], ["N", 0.0, 0.5, 0.4044], ["N", 0.1667, 0.8333, 0.4044], ["N", 0.0, 0.0, 0.4044], ["N", 0.1667, 0.3333, 0.4044], ["N", 0.3333, 0.6667, 0.4044], ["N", 0.3333, 0.1667, 0.4044], ["N", 0.5, 0.5, 0.4044], ["N", 0.6667, 0.8333, 0.4044], ["N", 0.5, 0.0, 0.4044], ["N", 0.6667, 0.3333, 0.4044], ["N", 0.8333, 0.6667, 0.4044], ["N", 0.8333, 0.1667, 0.4044], ["Ga", 0.0, 0.5, 0.3641], ["Ga", 0.1667, 0.8333, 0.3641], ["Ga", 0.0, 0.0, 0.3641], ["Ga", 0.1667, 0.3333, 0.3641], ["Ga", 0.3333, 0.6667, 0.3641], ["Ga", 0.3333, 0.1667, 0.3641], ["Ga", 0.5, 0.5, 0.3641], ["Ga", 0.6667, 0.8333, 0.3641], ["Ga", 0.5, 0.0, 0.3641], ["Ga", 0.6667, 0.3333, 0.3641], ["Ga", 0.8333, 0.6667, 0.3641], ["Ga", 0.8333, 0.1667, 0.3641], ["N", 0.1667, 0.6667, 0.3509], ["N", 0.3333, 1.0, 0.3509], ["N", 0.1667, 0.1667, 0.3509], ["N", 0.3333, 0.5, 0.3509], ["N", 0.5, 0.8333, 0.3509], ["N", 0.5, 0.3333, 0.3509], ["N", 0.6667, 0.6667, 0.3509], ["N", 0.8333, 1.0, 0.3509], ["N", 0.6667, 0.1667, 0.3509], ["N", 0.8333, 0.5, 0.3509], ["N", 0.0, 0.8333, 0.3509], ["N", 1.0, 0.3333, 0.3509], ["H", 0.3333, 1.0, 0.3299], ["H", 0.1667, 0.1667, 0.3299], ["H", 0.3333, 0.5, 0.3299], ["H", 0.5, 0.8333, 0.3299], ["H", 0.6667, 0.6667, 0.3299], ["H", 0.6667, 0.1667, 0.3299], ["H", 0.8333, 0.5, 0.3299], ["H", 0.0, 0.8333, 0.3299], ["H", 1.0, 0.3333, 0.3299], ["Ga", 0.0051, 0.5026, 0.9996], ["Ga", 0.171, 0.8412, 0.9975], ["Ga", 0.9983, 0.9968, 0.0007], ["Ga", 0.1644, 0.3281, 0.0077], ["Ga", 0.3349, 0.6733, 0.0003], ["Ga", 0.3404, 0.1688, 0.9991], ["Ga", 0.5011, 0.5004, 0.0075], ["Ga", 0.6669, 0.8367, 0.9979], ["Ga", 0.5017, 0.0003, 0.9992], ["Ga", 0.6715, 0.3337, 0.9988], ["Ga", 0.8341, 0.6646, 0.9974], ["Ga", 0.8318, 0.1643, 0.0], ["N", 0.1682, 0.6717, 0.0128], ["N", 0.3358, 0.0023, 0.013], ["N", 0.1706, 0.1648, 0.0135], ["N", 0.332, 0.4996, 0.0132], ["N", 0.5027, 0.8345, 0.0135], ["N", 0.5045, 0.3355, 0.0137], ["N", 0.6688, 0.6691, 0.0119], ["N", 0.8326, 0.9989, 0.0135], ["N", 0.6672, 0.1671, 0.0133], ["N", 0.8364, 0.5008, 0.0125], ["N", 0.9985, 0.8298, 0.0125], ["N", 0.0003, 0.3334, 0.0137], ["Ga", 0.1664, 0.6682, 0.053], ["Ga", 0.3334, 0.9991, 0.053], ["Ga", 0.1672, 0.1638, 0.0544], ["Ga", 0.3332, 0.5018, 0.0552], ["Ga", 0.5013, 0.8346, 0.0533], ["Ga", 0.5007, 0.3312, 0.0543], ["Ga", 0.6703, 0.6703, 0.0537], ["Ga", 0.833, 0.9998, 0.0534], ["Ga", 0.6662, 0.1663, 0.0532], ["Ga", 0.8336, 0.5004, 0.0528], ["Ga", 0.0003, 0.832, 0.0528], ["Ga", 0.9974, 0.3334, 0.0544], ["N", 0.0, 0.5, 0.0667], ["N", 0.1667, 0.8333, 0.0667], ["N", 0.0, 0.0, 0.0667], ["N", 0.1667, 0.3333, 0.0667], ["N", 0.3333, 0.6667, 0.0667], ["N", 0.3333, 0.1667, 0.0667], ["N", 0.5, 0.5, 0.0667], ["N", 0.6667, 0.8333, 0.0667], ["N", 0.5, 0.0, 0.0667], ["N", 0.6667, 0.3333, 0.0667], ["N", 0.8333, 0.6667, 0.0667], ["N", 0.8333, 0.1667, 0.0667], ["Ga", 0.0, 0.5, 0.107], ["Ga", 0.1667, 0.8333, 0.107], ["Ga", 0.0, 0.0, 0.107], ["Ga", 0.1667, 0.3333, 0.107], ["Ga", 0.3333, 0.6667, 0.107], ["Ga", 0.3333, 0.1667, 0.107], ["Ga", 0.5, 0.5, 0.107], ["Ga", 0.6667, 0.8333, 0.107], ["Ga", 0.5, 0.0, 0.107], ["Ga", 0.6667, 0.3333, 0.107], ["Ga", 0.8333, 0.6667, 0.107], ["Ga", 0.8333, 0.1667, 0.107], ["N", 0.1667, 0.6667, 0.1202], ["N", 0.3333, 1.0, 0.1202], ["N", 0.1667, 0.1667, 0.1202], ["N", 0.3333, 0.5, 0.1202], ["N", 0.5, 0.8333, 0.1202], ["N", 0.5, 0.3333, 0.1202], ["N", 0.6667, 0.6667, 0.1202], ["N", 0.8333, 1.0, 0.1202], ["N", 0.6667, 0.1667, 0.1202], ["N", 0.8333, 0.5, 0.1202], ["N", 0.0, 0.8333, 0.1202], ["N", 1.0, 0.3333, 0.1202], ["Ga", 0.1667, 0.6667, 0.1606], ["Ga", 0.3333, 1.0, 0.1606], ["Ga", 0.1667, 0.1667, 0.1606], ["Ga", 0.3333, 0.5, 0.1606], ["Ga", 0.5, 0.8333, 0.1606], ["Ga", 0.5, 0.3333, 0.1606], ["Ga", 0.6667, 0.6667, 0.1606], ["Ga", 0.8333, 1.0, 0.1606], ["Ga", 0.6667, 0.1667, 0.1606], ["Ga", 0.8333, 0.5, 0.1606], ["Ga", 0.0, 0.8333, 0.1606], ["Ga", 1.0, 0.3333, 0.1606], ["N", 0.0, 0.5, 0.1737], ["N", 0.1667, 0.8333, 0.1737], ["N", 0.0, 0.0, 0.1737], ["N", 0.1667, 0.3333, 0.1737], ["N", 0.3333, 0.6667, 0.1737], ["N", 0.3333, 0.1667, 0.1737], ["N", 0.5, 0.5, 0.1737], ["N", 0.6667, 0.8333, 0.1737], ["N", 0.5, 0.0, 0.1737], ["N", 0.6667, 0.3333, 0.1737], ["N", 0.8333, 0.6667, 0.1737], ["N", 0.8333, 0.1667, 0.1737], ["Ga", 0.0, 0.5, 0.2141], ["Ga", 0.1667, 0.8333, 0.2141], ["Ga", 0.0, 0.0, 0.2141], ["Ga", 0.1667, 0.3333, 0.2141], ["Ga", 0.3333, 0.6667, 0.2141], ["Ga", 0.3333, 0.1667, 0.2141], ["Ga", 0.5, 0.5, 0.2141], ["Ga", 0.6667, 0.8333, 0.2141], ["Ga", 0.5, 0.0, 0.2141], ["Ga", 0.6667, 0.3333, 0.2141], ["Ga", 0.8333, 0.6667, 0.2141], ["Ga", 0.8333, 0.1667, 0.2141], ["N", 0.1667, 0.6667, 0.2273], ["N", 0.3333, 1.0, 0.2273], ["N", 0.1667, 0.1667, 0.2273], ["N", 0.3333, 0.5, 0.2273], ["N", 0.5, 0.8333, 0.2273], ["N", 0.5, 0.3333, 0.2273], ["N", 0.6667, 0.6667, 0.2273], ["N", 0.8333, 1.0, 0.2273], ["N", 0.6667, 0.1667, 0.2273], ["N", 0.8333, 0.5, 0.2273], ["N", 0.0, 0.8333, 0.2273], ["N", 1.0, 0.3333, 0.2273], ["H", 0.3333, 1.0, 0.2483], ["H", 0.1667, 0.1667, 0.2483], ["H", 0.3333, 0.5, 0.2483], ["H", 0.5, 0.8333, 0.2483], ["H", 0.6667, 0.6667, 0.2483], ["H", 0.6667, 0.1667, 0.2483], ["H", 0.8333, 0.5, 0.2483], ["H", 0.0, 0.8333, 0.2483], ["H", 1.0, 0.3333, 0.2483], ["O", 0.8385, 0.1707, 0.9627], ["Tb", 0.9629, 0.0872, 0.6385], ["O", 0.0269, 0.5052, 0.9082], ["O", 0.821, 0.645, 0.9589], ["O", 0.6424, 0.2145, 0.7431], ["O", 0.8678, 0.9986, 0.8534], ["O", 0.3409, 0.6677, 0.9633], ["Tb", 0.913, 0.8564, 0.7618], ["La", 0.6533, 0.0662, 0.7754], ["O", 0.3361, 0.5217, 0.6689], ["Tb", 0.4702, 0.6006, 0.8855], ["Tb", 0.3445, 0.3419, 0.6438], ["Tb", 0.9198, 0.3963, 0.8185], ["O", 0.0037, 0.0086, 0.9638], ["O", 0.4442, 0.5173, 0.9278], ["O", 0.2697, 0.9072, 0.795], ["O", 0.3704, 0.4651, 0.7615], ["O", 0.462, 0.9506, 0.6714], ["O", 0.5237, 0.7033, 0.7143], ["O", 0.8339, 0.6341, 0.6143], ["O", 0.9935, 0.7295, 0.8962], ["La", 0.0105, 0.7024, 0.6496], ["O", 0.294, 0.1181, 0.7389], ["Tb", 0.3384, 0.7253, 0.6971], ["O", 0.3623, 0.1907, 0.962], ["O", 0.6768, 0.5891, 0.8915], ["O", 0.1606, 0.295, 0.7233], ["Tb", 0.5067, 0.1525, 0.9339], ["Tb", 0.3277, 0.005, 0.6418], ["O", 0.348, 0.1402, 0.9038], ["Tb", 0.6238, 0.9736, 0.6409], ["O", 0.7761, 0.6617, 0.6731], ["Tb", 0.1235, 0.4443, 0.6525], ["O", 0.6696, 0.8444, 0.9602], ["O", 0.1285, 0.5407, 0.7927], ["O", 0.3927, 0.2594, 0.6822], ["O", 0.7268, 0.3533, 0.8466], ["Tb", 0.85, 0.0123, 0.9373], ["Tb", 0.8383, 0.5126, 0.8777], ["La", 0.4576, 0.1026, 0.7124], ["La", 0.2783, 0.4541, 0.8247], ["O", 0.516, 0.5034, 0.618], ["O", 0.6131, 0.8143, 0.6137], ["O", 0.7706, 0.9303, 0.7793], ["O", 0.1129, 0.2331, 0.6665], ["O", 0.5793, 0.029, 0.8353], ["O", 0.8464, 0.1669, 0.9039], ["Tb", 0.6393, 0.4674, 0.8235], ["Tb", 0.2326, 0.7455, 0.7613], ["O", 0.3568, 0.8818, 0.7275], ["O", 0.3487, 0.6713, 0.8502], ["Tb", 0.8553, 0.3288, 0.9337], ["O", 0.6698, 0.3338, 0.9612], ["O", 0.2555, 0.8831, 0.8522], ["O", 0.2196, 0.584, 0.7329], ["Tb", 0.1796, 0.0953, 0.9346], ["Tb", 0.4957, 0.8325, 0.9346], ["La", 0.3842, 0.4451, 0.7125], ["Tb", 0.6908, 0.0218, 0.8741], ["O", 0.1625, 0.324, 0.617], ["O", 0.6595, 0.8389, 0.8982], ["O", 0.024, 0.5752, 0.8477], ["O", 0.4989, 0.9935, 0.9616], ["Tb", 0.741, 0.7901, 0.7008], ["O", 0.2973, 0.4019, 0.8689], ["O", 0.8713, 0.2283, 0.7872], ["Tb", 0.848, 0.8148, 0.8791], ["O", 0.0211, 0.5001, 0.9618], ["O", 0.9913, 0.9967, 0.9054], ["O", 0.7884, 0.4775, 0.7927], ["O", 0.33, 0.173, 0.6171], ["O", 0.7757, 0.9263, 0.6634], ["Tb", 0.017, 0.6828, 0.9389], ["O", 0.4998, 0.0229, 0.6142], ["O", 0.8188, 0.1407, 0.6184], ["O", 0.7344, 0.655, 0.7455], ["La", 0.82, 0.5061, 0.7492], ["O", 0.02, 0.2903, 0.8389], ["Tb", 0.3942, 0.8447, 0.823], ["O", 0.5253, 0.0133, 0.9018], ["La", 0.0447, 0.763, 0.8184], ["O", 0.184, 0.8345, 0.6161], ["O", 0.831, 0.6713, 0.8432], ["O", 0.1538, 0.2484, 0.7936], ["La", 0.4399, 0.1282, 0.8624], ["O", 0.6929, 0.3554, 0.9102], ["La", 0.0627, 0.2189, 0.8816], ["Tb", 0.7046, 0.6989, 0.6338], ["O", 0.1686, 0.8618, 0.9597], ["O", 0.1517, 0.9341, 0.6702], ["La", 0.2815, 0.1326, 0.7859], ["O", 0.1345, 0.6206, 0.6744], ["O", 0.4559, 0.8177, 0.7811], ["O", 0.3321, 0.6724, 0.9069], ["O", 0.4346, 0.2568, 0.8236], ["La", 0.5513, 0.6805, 0.7713], ["Tb", 0.145, 0.3908, 0.7602], ["Tb", 0.2244, 0.495, 0.9353], ["O", 0.0386, 0.9602, 0.7993], ["La", 0.1357, 0.0935, 0.702], ["O", 0.9457, 0.9257, 0.6134], ["Tb", 0.1878, 0.6898, 0.8776], ["Tb", 0.9436, 0.0941, 0.811], ["O", 0.9269, 0.939, 0.7226], ["Tb", 0.631, 0.5005, 0.9333], ["O", 0.1309, 0.2693, 0.9293], ["O", 0.0278, 0.5105, 0.6197], ["O", 0.0088, 0.7154, 0.7632], ["O", 0.5248, 0.5782, 0.8149]]}, "structure_after_r2scan": {"lattice_angstrom": [[9.567, 5.524, 0.0], [-9.567, 5.524, 0.0], [0.0, 0.0, 48.53]], "sites_fractional": [["Ga", 0.9997, 0.4954, 0.5822], ["Ga", 0.1672, 0.8315, 0.5789], ["Ga", 0.9844, 0.9809, 0.5772], ["Ga", 0.1644, 0.3313, 0.5795], ["Ga", 0.3335, 0.6657, 0.5721], ["Ga", 0.3251, 0.162, 0.5787], ["Ga", 0.5011, 0.4995, 0.5799], ["Ga", 0.6599, 0.8335, 0.5778], ["Ga", 0.4943, 0.0032, 0.5782], ["Ga", 0.6665, 0.3329, 0.5722], ["Ga", 0.8363, 0.6637, 0.5779], ["Ga", 0.8344, 0.1619, 0.5819], ["N", 0.1637, 0.6616, 0.5654], ["N", 0.3292, 0.0, 0.5643], ["N", 0.1558, 0.1591, 0.5659], ["N", 0.3348, 0.4981, 0.5649], ["N", 0.4952, 0.8369, 0.5637], ["N", 0.4967, 0.3309, 0.5653], ["N", 0.6665, 0.6667, 0.5656], ["N", 0.826, 0.9978, 0.5644], ["N", 0.6692, 0.1658, 0.5658], ["N", 0.8364, 0.4961, 0.5645], ["N", 0.0013, 0.8256, 0.5636], ["N", 0.9969, 0.3296, 0.5666], ["Ga", 0.1643, 0.666, 0.5248], ["Ga", 0.3324, 0.9999, 0.5248], ["Ga", 0.1645, 0.1654, 0.5255], ["Ga", 0.3334, 0.4982, 0.5244], ["Ga", 0.5007, 0.8351, 0.5238], ["Ga", 0.4981, 0.3329, 0.5245], ["Ga", 0.667, 0.6669, 0.5254], ["Ga", 0.8326, 0.0006, 0.5249], ["Ga", 0.6681, 0.1652, 0.5248], ["Ga", 0.8358, 0.5011, 0.5244], ["Ga", 0.0006, 0.8326, 0.5243], ["Ga", 0.9989, 0.3327, 0.5262], ["N", 0.0, 0.5, 0.5114], ["N", 0.1667, 0.8333, 0.5114], ["N", 0.0, 0.0, 0.5114], ["N", 0.1667, 0.3333, 0.5114], ["N", 0.3333, 0.6667, 0.5114], ["N", 0.3333, 0.1667, 0.5114], ["N", 0.5, 0.5, 0.5114], ["N", 0.6667, 0.8333, 0.5114], ["N", 0.5, 0.0, 0.5114], ["N", 0.6667, 0.3333, 0.5114], ["N", 0.8333, 0.6667, 0.5114], ["N", 0.8333, 0.1667, 0.5114], ["Ga", 0.0, 0.5, 0.4711], ["Ga", 0.1667, 0.8333, 0.4711], ["Ga", 0.0, 0.0, 0.4711], ["Ga", 0.1667, 0.3333, 0.4711], ["Ga", 0.3333, 0.6667, 0.4711], ["Ga", 0.3333, 0.1667, 0.4711], ["Ga", 0.5, 0.5, 0.4711], ["Ga", 0.6667, 0.8333, 0.4711], ["Ga", 0.5, 0.0, 0.4711], ["Ga", 0.6667, 0.3333, 0.4711], ["Ga", 0.8333, 0.6667, 0.4711], ["Ga", 0.8333, 0.1667, 0.4711], ["N", 0.1667, 0.6667, 0.4579], ["N", 0.3333, 1.0, 0.4579], ["N", 0.1667, 0.1667, 0.4579], ["N", 0.3333, 0.5, 0.4579], ["N", 0.5, 0.8333, 0.4579], ["N", 0.5, 0.3333, 0.4579], ["N", 0.6667, 0.6667, 0.4579], ["N", 0.8333, 1.0, 0.4579], ["N", 0.6667, 0.1667, 0.4579], ["N", 0.8333, 0.5, 0.4579], ["N", 0.0, 0.8333, 0.4579], ["N", 1.0, 0.3333, 0.4579], ["Ga", 0.1667, 0.6667, 0.4176], ["Ga", 0.3333, 1.0, 0.4176], ["Ga", 0.1667, 0.1667, 0.4176], ["Ga", 0.3333, 0.5, 0.4176], ["Ga", 0.5, 0.8333, 0.4176], ["Ga", 0.5, 0.3333, 0.4176], ["Ga", 0.6667, 0.6667, 0.4176], ["Ga", 0.8333, 1.0, 0.4176], ["Ga", 0.6667, 0.1667, 0.4176], ["Ga", 0.8333, 0.5, 0.4176], ["Ga", 0.0, 0.8333, 0.4176], ["Ga", 1.0, 0.3333, 0.4176], ["N", 0.0, 0.5, 0.4044], ["N", 0.1667, 0.8333, 0.4044], ["N", 0.0, 0.0, 0.4044], ["N", 0.1667, 0.3333, 0.4044], ["N", 0.3333, 0.6667, 0.4044], ["N", 0.3333, 0.1667, 0.4044], ["N", 0.5, 0.5, 0.4044], ["N", 0.6667, 0.8333, 0.4044], ["N", 0.5, 0.0, 0.4044], ["N", 0.6667, 0.3333, 0.4044], ["N", 0.8333, 0.6667, 0.4044], ["N", 0.8333, 0.1667, 0.4044], ["Ga", 0.0, 0.5, 0.3641], ["Ga", 0.1667, 0.8333, 0.3641], ["Ga", 0.0, 0.0, 0.3641], ["Ga", 0.1667, 0.3333, 0.3641], ["Ga", 0.3333, 0.6667, 0.3641], ["Ga", 0.3333, 0.1667, 0.3641], ["Ga", 0.5, 0.5, 0.3641], ["Ga", 0.6667, 0.8333, 0.3641], ["Ga", 0.5, 0.0, 0.3641], ["Ga", 0.6667, 0.3333, 0.3641], ["Ga", 0.8333, 0.6667, 0.3641], ["Ga", 0.8333, 0.1667, 0.3641], ["N", 0.1667, 0.6667, 0.3509], ["N", 0.3333, 1.0, 0.3509], ["N", 0.1667, 0.1667, 0.3509], ["N", 0.3333, 0.5, 0.3509], ["N", 0.5, 0.8333, 0.3509], ["N", 0.5, 0.3333, 0.3509], ["N", 0.6667, 0.6667, 0.3509], ["N", 0.8333, 1.0, 0.3509], ["N", 0.6667, 0.1667, 0.3509], ["N", 0.8333, 0.5, 0.3509], ["N", 0.0, 0.8333, 0.3509], ["N", 1.0, 0.3333, 0.3509], ["H", 0.3333, 1.0, 0.3299], ["H", 0.1667, 0.1667, 0.3299], ["H", 0.3333, 0.5, 0.3299], ["H", 0.5, 0.8333, 0.3299], ["H", 0.6667, 0.6667, 0.3299], ["H", 0.6667, 0.1667, 0.3299], ["H", 0.8333, 0.5, 0.3299], ["H", 0.0, 0.8333, 0.3299], ["H", 1.0, 0.3333, 0.3299], ["Ga", 0.0062, 0.5051, 0.9996], ["Ga", 0.1725, 0.8435, 0.9976], ["Ga", 0.9993, 0.9986, 0.0003], ["Ga", 0.1647, 0.3295, 0.0068], ["Ga", 0.3362, 0.6759, 1.0], ["Ga", 0.3416, 0.1708, 0.999], ["Ga", 0.5015, 0.5017, 0.0069], ["Ga", 0.6685, 0.8389, 0.998], ["Ga", 0.5026, 0.0023, 0.9991], ["Ga", 0.6729, 0.3355, 0.9988], ["Ga", 0.8355, 0.6665, 0.9975], ["Ga", 0.8324, 0.1662, 0.9997], ["N", 0.1698, 0.6741, 0.013], ["N", 0.3371, 0.0044, 0.0131], ["N", 0.1716, 0.1667, 0.0135], ["N", 0.3326, 0.5013, 0.0132], ["N", 0.5041, 0.8367, 0.0135], ["N", 0.5059, 0.3374, 0.0138], ["N", 0.6695, 0.6703, 0.012], ["N", 0.8344, 0.0014, 0.0136], ["N", 0.6682, 0.1688, 0.0134], ["N", 0.8377, 0.5029, 0.0127], ["N", 0.9998, 0.8319, 0.0126], ["N", 0.0012, 0.3352, 0.0136], ["Ga", 0.1666, 0.6686, 0.0529], ["Ga", 0.3336, 0.9994, 0.0529], ["Ga", 0.1672, 0.1643, 0.054], ["Ga", 0.3331, 0.5018, 0.0548], ["Ga", 0.5014, 0.835, 0.0531], ["Ga", 0.501, 0.3316, 0.054], ["Ga", 0.6703, 0.6703, 0.0534], ["Ga", 0.8331, 0.0002, 0.0531], ["Ga", 0.6662, 0.1664, 0.053], ["Ga", 0.8337, 0.5006, 0.0527], ["Ga", 0.0003, 0.8323, 0.0526], ["Ga", 0.9976, 0.3335, 0.0541], ["N", 0.0, 0.5, 0.0667], ["N", 0.1667, 0.8333, 0.0667], ["N", 0.0, 0.0, 0.0667], ["N", 0.1667, 0.3333, 0.0667], ["N", 0.3333, 0.6667, 0.0667], ["N", 0.3333, 0.1667, 0.0667], ["N", 0.5, 0.5, 0.0667], ["N", 0.6667, 0.8333, 0.0667], ["N", 0.5, 0.0, 0.0667], ["N", 0.6667, 0.3333, 0.0667], ["N", 0.8333, 0.6667, 0.0667], ["N", 0.8333, 0.1667, 0.0667], ["Ga", 0.0, 0.5, 0.107], ["Ga", 0.1667, 0.8333, 0.107], ["Ga", 0.0, 0.0, 0.107], ["Ga", 0.1667, 0.3333, 0.107], ["Ga", 0.3333, 0.6667, 0.107], ["Ga", 0.3333, 0.1667, 0.107], ["Ga", 0.5, 0.5, 0.107], ["Ga", 0.6667, 0.8333, 0.107], ["Ga", 0.5, 0.0, 0.107], ["Ga", 0.6667, 0.3333, 0.107], ["Ga", 0.8333, 0.6667, 0.107], ["Ga", 0.8333, 0.1667, 0.107], ["N", 0.1667, 0.6667, 0.1202], ["N", 0.3333, 1.0, 0.1202], ["N", 0.1667, 0.1667, 0.1202], ["N", 0.3333, 0.5, 0.1202], ["N", 0.5, 0.8333, 0.1202], ["N", 0.5, 0.3333, 0.1202], ["N", 0.6667, 0.6667, 0.1202], ["N", 0.8333, 1.0, 0.1202], ["N", 0.6667, 0.1667, 0.1202], ["N", 0.8333, 0.5, 0.1202], ["N", 0.0, 0.8333, 0.1202], ["N", 1.0, 0.3333, 0.1202], ["Ga", 0.1667, 0.6667, 0.1606], ["Ga", 0.3333, 1.0, 0.1606], ["Ga", 0.1667, 0.1667, 0.1606], ["Ga", 0.3333, 0.5, 0.1606], ["Ga", 0.5, 0.8333, 0.1606], ["Ga", 0.5, 0.3333, 0.1606], ["Ga", 0.6667, 0.6667, 0.1606], ["Ga", 0.8333, 1.0, 0.1606], ["Ga", 0.6667, 0.1667, 0.1606], ["Ga", 0.8333, 0.5, 0.1606], ["Ga", 0.0, 0.8333, 0.1606], ["Ga", 1.0, 0.3333, 0.1606], ["N", 0.0, 0.5, 0.1737], ["N", 0.1667, 0.8333, 0.1737], ["N", 0.0, 0.0, 0.1737], ["N", 0.1667, 0.3333, 0.1737], ["N", 0.3333, 0.6667, 0.1737], ["N", 0.3333, 0.1667, 0.1737], ["N", 0.5, 0.5, 0.1737], ["N", 0.6667, 0.8333, 0.1737], ["N", 0.5, 0.0, 0.1737], ["N", 0.6667, 0.3333, 0.1737], ["N", 0.8333, 0.6667, 0.1737], ["N", 0.8333, 0.1667, 0.1737], ["Ga", 0.0, 0.5, 0.2141], ["Ga", 0.1667, 0.8333, 0.2141], ["Ga", 0.0, 0.0, 0.2141], ["Ga", 0.1667, 0.3333, 0.2141], ["Ga", 0.3333, 0.6667, 0.2141], ["Ga", 0.3333, 0.1667, 0.2141], ["Ga", 0.5, 0.5, 0.2141], ["Ga", 0.6667, 0.8333, 0.2141], ["Ga", 0.5, 0.0, 0.2141], ["Ga", 0.6667, 0.3333, 0.2141], ["Ga", 0.8333, 0.6667, 0.2141], ["Ga", 0.8333, 0.1667, 0.2141], ["N", 0.1667, 0.6667, 0.2273], ["N", 0.3333, 1.0, 0.2273], ["N", 0.1667, 0.1667, 0.2273], ["N", 0.3333, 0.5, 0.2273], ["N", 0.5, 0.8333, 0.2273], ["N", 0.5, 0.3333, 0.2273], ["N", 0.6667, 0.6667, 0.2273], ["N", 0.8333, 1.0, 0.2273], ["N", 0.6667, 0.1667, 0.2273], ["N", 0.8333, 0.5, 0.2273], ["N", 0.0, 0.8333, 0.2273], ["N", 1.0, 0.3333, 0.2273], ["H", 0.3333, 1.0, 0.2483], ["H", 0.1667, 0.1667, 0.2483], ["H", 0.3333, 0.5, 0.2483], ["H", 0.5, 0.8333, 0.2483], ["H", 0.6667, 0.6667, 0.2483], ["H", 0.6667, 0.1667, 0.2483], ["H", 0.8333, 0.5, 0.2483], ["H", 0.0, 0.8333, 0.2483], ["H", 1.0, 0.3333, 0.2483], ["O", 0.8402, 0.1748, 0.9626], ["Tb", 0.9589, 0.0411, 0.6432], ["O", 0.0347, 0.5151, 0.9085], ["O", 0.8239, 0.6485, 0.9592], ["O", 0.6632, 0.2286, 0.7407], ["O", 0.8738, 0.0022, 0.8533], ["O", 0.3447, 0.6725, 0.9633], ["Tb", 0.9094, 0.8498, 0.7618], ["La", 0.6671, 0.0786, 0.7741], ["O", 0.3265, 0.5145, 0.6707], ["Tb", 0.4735, 0.6072, 0.8847], ["Tb", 0.3403, 0.3378, 0.6439], ["Tb", 0.9233, 0.4027, 0.819], ["O", 0.0073, 0.0122, 0.9636], ["O", 0.4479, 0.5258, 0.9275], ["O", 0.2747, 0.9173, 0.7941], ["O", 0.3568, 0.4674, 0.763], ["O", 0.4522, 0.9445, 0.6713], ["O", 0.5157, 0.6951, 0.7161], ["O", 0.8193, 0.6169, 0.614], ["O", 0.0017, 0.74, 0.8958], ["La", 0.9973, 0.6902, 0.6476], ["O", 0.3228, 0.159, 0.7368], ["Tb", 0.3287, 0.7185, 0.6959], ["O", 0.3674, 0.1981, 0.9623], ["O", 0.6828, 0.5972, 0.892], ["O", 0.14, 0.2843, 0.7247], ["Tb", 0.5125, 0.1591, 0.9335], ["Tb", 0.3162, 0.0099, 0.6431], ["O", 0.3573, 0.1508, 0.9034], ["Tb", 0.6211, 0.9744, 0.6407], ["O", 0.7597, 0.6416, 0.6725], ["Tb", 0.1118, 0.4313, 0.6518], ["O", 0.6747, 0.8489, 0.9606], ["O", 0.1335, 0.5466, 0.7942], ["O", 0.3734, 0.1976, 0.6756], ["O", 0.7235, 0.3568, 0.8474], ["Tb", 0.854, 0.0174, 0.9366], ["Tb", 0.8424, 0.521, 0.8776], ["La", 0.4657, 0.1039, 0.711], ["La", 0.2841, 0.4612, 0.8238], ["O", 0.5089, 0.4979, 0.6175], ["O", 0.5956, 0.8079, 0.6137], ["O", 0.7735, 0.9369, 0.7782], ["O", 0.1121, 0.2288, 0.6657], ["O", 0.5892, 0.039, 0.8343], ["O", 0.8539, 0.1755, 0.9034], ["Tb", 0.6428, 0.4744, 0.8226], ["Tb", 0.2313, 0.7483, 0.7608], ["O", 0.3298, 0.8792, 0.7248], ["O", 0.3576, 0.6816, 0.8502], ["Tb", 0.861, 0.3352, 0.9332], ["O", 0.6746, 0.3388, 0.9615], ["O", 0.2655, 0.8948, 0.8513], ["O", 0.2136, 0.5788, 0.7328], ["Tb", 0.1855, 0.1038, 0.934], ["Tb", 0.5025, 0.8385, 0.9342], ["La", 0.3637, 0.4412, 0.7158], ["Tb", 0.6985, 0.0301, 0.8737], ["O", 0.1871, 0.3567, 0.6163], ["O", 0.6706, 0.8506, 0.899], ["O", 0.0288, 0.5824, 0.848], ["O", 0.5016, 0.998, 0.9618], ["Tb", 0.7336, 0.7707, 0.7014], ["O", 0.2997, 0.4082, 0.8691], ["O", 0.8901, 0.2427, 0.7849], ["Tb", 0.8533, 0.8212, 0.8789], ["O", 0.0245, 0.5057, 0.9621], ["O", 0.9984, 0.0034, 0.9051], ["O", 0.7756, 0.4565, 0.7919], ["O", 0.3148, 0.1678, 0.6159], ["O", 0.7581, 0.9035, 0.6641], ["Tb", 0.0203, 0.6888, 0.9387], ["O", 0.4946, 0.0296, 0.615], ["O", 0.8298, 0.1302, 0.6199], ["O", 0.7288, 0.649, 0.7455], ["La", 0.815, 0.4946, 0.7488], ["O", 0.0156, 0.2905, 0.8392], ["Tb", 0.4025, 0.854, 0.8221], ["O", 0.5339, 0.0197, 0.9022], ["La", 0.0547, 0.7753, 0.8185], ["O", 0.1764, 0.8319, 0.6161], ["O", 0.8329, 0.6728, 0.8426], ["O", 0.1554, 0.252, 0.7946], ["La", 0.4529, 0.1428, 0.8614], ["O", 0.6982, 0.3631, 0.9103], ["La", 0.0685, 0.2236, 0.8809], ["Tb", 0.6929, 0.691, 0.6332], ["O", 0.1728, 0.8659, 0.9601], ["O", 0.0928, 0.9428, 0.662], ["La", 0.2855, 0.1425, 0.7851], ["O", 0.1279, 0.6181, 0.673], ["O", 0.4618, 0.8332, 0.779], ["O", 0.339, 0.6805, 0.9065], ["O", 0.4346, 0.265, 0.8231], ["La", 0.547, 0.6851, 0.7701], ["Tb", 0.1223, 0.3839, 0.7618], ["Tb", 0.2261, 0.5028, 0.9345], ["O", 0.0416, 0.9656, 0.7985], ["La", 0.1385, 0.0934, 0.7022], ["O", 0.9054, 0.8957, 0.6104], ["Tb", 0.1954, 0.7023, 0.8775], ["Tb", 0.9453, 0.0958, 0.8106], ["O", 0.9313, 0.9233, 0.7212], ["Tb", 0.6327, 0.5055, 0.9332], ["O", 0.1331, 0.2742, 0.9298], ["O", 0.0137, 0.5026, 0.6195], ["O", 0.0064, 0.7113, 0.7655], ["O", 0.5275, 0.5871, 0.8142]]}, "definitions": "The barrier for holes is the channel's valence edge less the insulator's, and that for electrons is the insulator's conduction edge less the channel's. By our own rule, the glass's valence edge passes over one filled level for every 20 anions, which in oxides usually puts it 0.2 to 0.7 eV under the highest, and with nitrogen can put it further. Its conduction edge passes over up to as many empty levels that are spread over fewer than ten atoms.", "run_times": ["r²SCAN and HSE06 on the channel's crystal in our DFT code (4 atoms): 11 s on 16 vCPUs (Intel Xeon).", "melt, quench and vibrations of the glass with PET-MAD, 6 runs (100 atoms): 1,572 to 2,591 s each on 4 vCPUs (AMD EPYC).", "r²SCAN relaxation of the glass in our DFT code, 6 runs (100 atoms): 212 to 774 s each on 16 vCPUs (AMD EPYC, Intel Xeon).", "levels of the glass in our DFT code, once with HSE06 and twice with dielectric-dependent PBE0, 6 runs (100 atoms): 297 to 565 s each on 16 vCPUs (AMD EPYC, Intel Xeon).", "melt and quench of the insulator on the channel with PET-MAD, 10 runs (277 atoms): 703 to 4,373 s each on 16 vCPUs (AMD EPYC, Intel Xeon).", "r²SCAN relaxation of the stack in our DFT code, 10 runs (367 atoms): 585 to 1,460 s each on 16 vCPUs (AMD EPYC, Intel Xeon)."]}